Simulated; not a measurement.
{"formula": "HfNiRuZn", "space_group": "Pmmm", "property": "Bader charges", "method": {"name": "r²SCAN, with Bader's analysis of the density", "program": "our DFT code", "known_error": "In our tests on over 100 crystals, our DFT code's and VASP's mean charges of an element differed by 0.01 e in the median, and by about 0.3 e at most, in perchlorates, where our DFT code's match a calculation with all the electrons."}, "notes": ["A Bader charge is not an oxidation state: in a salt it's usually smaller, and in an alloy it also counts how the atoms share the space.", "Our own script averages the atoms' charges, and gives any maximum of the density on a bond between two like atoms of a non-metal or metalloid to those atoms.", "Electrons between the atoms, as in an electride, count as an atom's unless the density has a maximum there.", "The values leave out spin–orbit coupling."], "structure": {"cell": {"a": 3.372, "b": 4.081, "c": 4.148}, "sites": [["Hf", "1a", 0, 0, 0], ["Ni", "1d", 0.5, 0, 0.5], ["Ru", "1f", 0.5, 0.5, 0], ["Zn", "1g", 0, 0.5, 0.5]], "relaxed_in": "r²SCAN", "starting_structure": "a calculated one from the Alexandria database"}, "values": {"mean_charges_e": {"Hf": 1.56, "Ni": -0.62, "Ru": -0.99, "Zn": 0.04}, "mean_basin_volumes_Å3": {"Hf": 12.4, "Ni": 14.1, "Ru": 18.1, "Zn": 12.5}}, "ground_state": {"method": "r²SCAN", "program": "our DFT code", "energy_above_hull_meV_per_atom": 94, "magnetic_order": "none"}, "run_times": {"this_property": ["Our DFT code, r²SCAN single point with Bader charges (4 atoms, 3,696 k-points): 88 s on 4 vCPUs (Intel Xeon)."]}}